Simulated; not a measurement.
{"formula": "Sn4OF6", "space_group": "P2_12_12_1", "property": "band gap", "method": {"name": "HSE06, without phonons or spin–orbit coupling, but for the values that name the coupling", "program": "dft", "known_error": "In our tests on 31 oxides and halides of Zn, Cd, Ga, In, Ge, Sn or Sb, HSE06's gap was nearly always narrower than the measured one, by 0.55 eV on average."}, "notes": ["The change that spin–orbit coupling makes to the gap is from HSE06 made self-consistent with it.", "Coordinates of k are in the reciprocal axes of the conventional cell."], "values": {"band_gap_eV": 3.95, "gap_type": "indirect", "valence_top_at": "Γ", "conduction_bottom_at": "zone-boundary point k = (0.5, 0, 0.5)", "least_direct_gap_eV": 4.41, "least_direct_gap_at": "Γ", "band_gap_with_spin_orbit_eV": 3.93, "least_direct_gap_with_spin_orbit_eV": 4.38}, "structure": {"cell": {"a": 4.944, "b": 10.813, "c": 16.081}, "sites": [["Sn", "4a", 0.0374, 0.0288, 0.1911], ["Sn", "4a", 0.0357, 0.7004, 0.681], ["Sn", "4a", 0.0367, 0.9118, 0.5138], ["Sn", "4a", 0.1404, 0.3064, 0.5912], ["O", "4a", 0.1652, 0.8685, 0.6332], ["F", "4a", 0.1326, 0.7879, 0.7954], ["F", "4a", 0.1481, 0.2373, 0.9662], ["F", "4a", 0.1507, 0.5261, 0.4255], ["F", "4a", 0.153, 0.7205, 0.2978], ["F", "4a", 0.1988, 0.1209, 0.6194], ["F", "4a", 0.2284, 0.7641, 0.9644]], "relaxed_in": "r²SCAN", "starting_structure": "a calculated one from the Materials Project"}, "ground_state": {"method": "r²SCAN", "program": "dft", "energy_above_hull_meV_per_atom": 0, "band_gap_eV": 3.4, "band_gap_with_spin_orbit_eV": 3.38, "magnetic_order": "none"}, "run_times": {"this_property": ["HSE06 single point with band energies, 2 runs (44 atoms, 6 k-points): 57 s (bands at 2 k-points) and 97 s (bands at 6 k-points) on 32 vCPUs (AMD EPYC).", "HSE06+SOC single point with band energies (44 atoms, 6 k-points, bands at 2 k-points): 6.0 min on 32 vCPUs (AMD EPYC).", "Together these used 4.5 vCPU-hours."]}}